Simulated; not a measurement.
{"formula": "NaLi4F6", "space_group": "Cmcm", "property": "electric field gradients and quadrupole couplings", "method": {"name": "r²SCAN", "program": "dft", "known_error": "In our tests on 74 crystals, none a known magnet or with a U, 83 quadrupole couplings lay typically 10% from the measured ones, but small ones can be far off, and in four salts with nearly degenerate d orbitals Fe's Mössbauer splittings were mostly 1.6 to 3 times too large."}, "notes": ["The gradients are for atoms at rest. Vzz is the tensor's principal value of largest size. A coupling is the size of eQVzz/h, for the isotope's tabulated quadrupole moment Q (Stone, IAEA, INDC(NDS)-0833, 2021). A site's number counts its element's sites in the structure's order.", "The gradients are those of the magnetic state, whose order, uneven filling of the orbitals or slight distortion can give a site a gradient or an asymmetry that the structure's symmetry forbids. Where it makes a site's atoms differ, the largest is given. An NQR line leaves out the hyperfine field of that order, which would split it.", "The remaining notes are on the crystal's structure and ground state.", "r²SCAN can give a metal moments that are too large, or that the real one lacks, and can choose the wrong order."], "caution": "Some of these results are doubtful; see the notes after them.", "values": {"sites": {"Na": {"Vzz_1e21_V_per_m2": 0.4, "asymmetry": 0.85, "Vzz_axis": "along c", "isotope": "23Na", "quadrupole_coupling_size_MHz": 1.01, "highest_NQR_line_MHz": 0.564}, "Li1": {"Vzz_1e21_V_per_m2": -0.04}, "Li2": {"Vzz_1e21_V_per_m2": -0.05, "asymmetry": 0.31, "isotope": "7Li", "quadrupole_coupling_size_MHz": 0.045, "highest_NQR_line_MHz": 0.023}, "F1": {"Vzz_1e21_V_per_m2": 6.94, "asymmetry": 0.01}, "F2": {"Vzz_1e21_V_per_m2": 14.2, "asymmetry": 0.15}, "F3": {"Vzz_1e21_V_per_m2": 1.73, "asymmetry": 0.87}, "F4": {"Vzz_1e21_V_per_m2": 8.38, "asymmetry": 0.15}}}, "structure": {"cell": {"a": 2.859, "b": 9.727, "c": 14.472}, "sites": [["Na", "4c", 0, 0.1436, 0.25], ["Li", "8f", 0, 0.103, 0.6283], ["Li", "8f", 0, 0.3604, 0.5429], ["F", "4a", 0, 0, 0], ["F", "4c", 0, 0.8208, 0.25], ["F", "8f", 0, 0.2699, 0.0798], ["F", "8f", 0, 0.4699, 0.6547]], "relaxed_in": "r²SCAN", "starting_structure": "a calculated one from the Alexandria database"}, "ground_state": {"method": "r²SCAN", "program": "dft", "energy_above_hull_meV_per_atom": 72, "magnetic_order": "ferromagnetic", "kind_of_order_is_decided_in_this_method": false}, "notes_on_the_results": {"notes": ["At Li1, Li2, F1, F2, F3 and F4, a coarser mesh of k-points may change the gradient by up to a quarter, or by 0.04 × 10²¹ V/m² where it is small.", "At Li1 the asymmetry comes out as 0.74, and 7Li's coupling and highest NQR line as 0.034 and 0.019 MHz. Only Vzz is given as a value, and it shows only that the gradient is near zero, since in a metal so small a one may be mostly the k-mesh's noise.", "Where the asymmetry is near 1, Vzz's sign and axis say little.", "The remaining notes are on the crystal's structure and ground state.", "The magnetic order is undecided, since the lowest states are too close to rank with confidence.", "The ground state's Fermi level lies about 0.3 eV below a gap of about 9.3 eV, with 2 holes between them for every 22 atoms. The crystal's carriers and moments are those of holes in its anions' p bands. A functional without exact exchange spreads such holes too far, and so can a hybrid on the same symmetric structure. A real crystal would probably trap them, on single anions or in bonds between two, and not be a magnetic metal."]}, "run_times": {"this_property": ["r²SCAN single point with electric field gradients, 2 runs (22 atoms, spin-polarised): 40 s (480 k-points) and 4.1 min (1,200 k-points) on 16 vCPUs (Intel Xeon)."]}}